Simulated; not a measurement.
{"formula": "KAgNiCl6", "space_group": "P312", "property": "effective masses", "method": {"name": "r²SCAN+U+rVV10 without spin–orbit coupling or phonons, as the bare bands' conductivity masses, averaged over each edge's carriers at 300 K", "program": "The DFT code and BoltzTraP2 26.3.1"}, "notes": ["A carrier's mass is the harmonic mean over directions.", "The distance to the next band is the least at one k-point, among the states within 0.1 eV of the edge.", "The moments are held in their order, which a real crystal may have lost at 300 K. Another order, even of nearly the same energy, can halve or double a heavy mass.", "Values are capped at 50 mₑ. A heavier mass is only rough, and the interpolation's noise can make it far too light.", "These masses can depend strongly on the U, and with the same U two codes differed by a quarter in one of our tests. Real carriers in such a crystal may hop as small polarons, which are left out.", "The remaining notes are on the crystal's structure and ground state.", "r²SCAN+U+rVV10 can choose the wrong magnetic order, or give one to a crystal that really has none."], "caution": "Some of these results are doubtful; see the notes after them.", "values": {"electron_mass_mₑ": 12, "electron_masses_by_direction_mₑ": {"in the ab plane": 8.0, "along c": "over 50"}, "electron_density_of_states_mass_mₑ": 12, "effective_density_of_conduction_states_at_300_K_per_cm3": 1.1e+21, "distance_to_the_next_conduction_band_of_its_spin_eV": 0.05, "hole_mass_mₑ": 6.6, "hole_masses_by_direction_mₑ": {"in the ab plane": 4.4, "along c": "over 50"}, "hole_density_of_states_mass_mₑ": 13, "effective_density_of_valence_states_at_300_K_per_cm3": 1.2e+21, "distance_to_the_next_valence_band_of_its_spin_eV": 0.0}, "structure": {"cell": {"a": 6.324, "c": 6.812}, "sites": [["K", "1a", 0, 0, 0], ["Ag", "1d", "1/3", "2/3", 0.5], ["Ni", "1f", "2/3", "1/3", 0.5], ["Cl", "6l", 0.374, 0.0121, 0.7051]], "relaxed_in": "r²SCAN+U+rVV10 (U = 2.4 eV on Ni)", "starting_structure": "a calculated one from the Alexandria database"}, "ground_state": {"method": "r²SCAN+U+rVV10", "program": "dft", "energy_above_hull_meV_per_atom": 80, "magnetic_order": "antiferromagnetic"}, "notes_on_the_results": {"notes": ["Electrons: 8.03 mₑ in the ab plane and 1100 along c, with a harmonic mean of 12.0. Their density-of-states mass, with all bands and valleys, is 12.4 mₑ. At the edge's own wavevector, the next band of its spin lies 0.20 eV higher. Among the states within 0.1 eV of the edge, that vertical distance falls to about 0.05 eV.", "Holes: 4.39 mₑ in the ab plane and 12000 along c, with a harmonic mean of 6.59. Their density-of-states mass, with all bands and valleys, is 13.0 mₑ. At the edge's own wavevector, the next band of its spin lies 0.25 eV lower. Among the states within 0.1 eV of the edge, that vertical distance falls to zero.", "The gap of these bands, 0.59 eV, is well under HSE06's, 1.39, but HSE06 can overstate the gaps of such compounds, so either may be the nearer.", "The real crystal may be a metal, without these band edges.", "The magnetic cell is twice as large as the crystal's primitive cell. That folds the bands, so the next band can be the same one, brought from another wavevector.", "The remaining notes are on the crystal's structure and ground state.", "The crystal has moments on Ag, which has no U, and in our tests on such compounds the gap in r²SCAN+U+rVV10 was typically a third of HSE06's."], "on_the_method": {"known_error": "We have no test on magnets or on bands as narrow as its electrons' and holes', whose masses depend strongly on the functional and the U, and whose real carriers often hop as small polarons."}}, "run_times": {"this_property": ["r²SCAN+U+rVV10 single point with band energies, 6 runs (18 atoms, 96 k-points, spin-polarised): from 19 s (bands at 2 k-points) to 4.9 min (bands at 320 k-points) on 16 vCPUs (Intel Xeon), summing to 12 min.", "BoltzTraP2, band interpolation and Boltzmann transport (18 atoms, 16 bands, 166 irreducible k-points): 6 s on 4 vCPUs (AMD EPYC).", "Together these used 3.2 vCPU-hours."]}}